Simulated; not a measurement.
{"material": "amorphous Zn₇₉Ga₂₁ oxide", "family": "amorphous oxide semiconductors", "design": {"base": "Zn", "second": "Ga", "second_percent": 21, "third": null, "third_percent": 0, "fourth": null, "fourth_percent": 0}, "nominal_atomic_percent": {"Ga": 9.98, "O": 52.49, "Zn": 37.53}, "method": "The learned potential PET-MAD-S 1.6 cooled 6 melts of about 100 atoms (starting temperature 2700 to 3100 K) at 59 to 68 K/ps, with its pressure corrected to DFT's, to 45% of their starting temperature, and then to 300 K in a few ps. r²SCAN+rVV10 then relaxed each glass's atoms and volume at 0 K. Springs kept the hot anions from pairing. So fast a quench leaves more disorder than a real glass has, and the composition may really crystallise or unmix. VASP then calculated the cells in r²SCAN+rVV10 at one k-point, without spin. A cell counts as relaxed if no force is over 0.15 eV/Å. A learned potential proposes how the ions follow a strain or a field, and directions in which it slides are pinned. That can leave one cell's modulus a fifth too high. The moduli are Voigt's averages, an upper bound. Neighbours are counted within 1.32 times the cation's usual distance to its three nearest anions, and their means are over the cations. The mean bond length averages each kind of bond's median. The formation energy is from the elements' crystals and molecules, whose runs had their own cutoff and k-meshes, with no correction. The electrons' responses are plain r²SCAN's. ε∞ is from our DFT code, by perturbation theory on a 3×3×3 mesh, with the cells as VASP had relaxed them. The ions' part of κ is VASP's, with Born charges from a finite field at one k-point. The spectrum is VASP's, of independent electrons on a 3×3×3 mesh, with the empty bands raised by HSE06's shift. Tauc's line is fitted where α is 30,000 to 200,000 per cm, and no gap is given where it ends well below the cells' lowest transitions. The index is at 633 nm, from our DFT code's ε∞, with that spectrum's dispersion.", "check_against_measurements": {"summary": "Against measurements on dense films and bulk glasses of oxides and oxynitrides, this method's mean error, and its root-mean-square error in a change, were: density 1% low and 5% (45 cases); Young's modulus 18% low and 21% (29 cases); index 1% high and 3% (34 cases); dielectric constant κ 3% low and 37% (76 cases); Tauc gap 13% low and 23% (31 cases, and 1 with no value). Over amorphous materials of all sorts, they were 1% high and 2% for 50 bond lengths, and 1% high and 13% for 53 coordination numbers. No formation energy or thermal conductivity was compared. Those cases had ε∞ from VASP's finite field at one k-point, so the index and κ with our DFT code's ε∞ haven't been compared with measurements.", "properties": {"density": {"bar": "met", "least_change_taken_as_resolved": "12%"}, "Young's modulus": {"bar": "missed, with an error in a change of 21% (23% among films), against a bar of 11% and 64% for predicting no change", "least_change_taken_as_resolved": "26%"}, "refractive index": {"bar": "missed, with an error in a change of 4.1% among films, against a bar of 3.5% and 19% for predicting no change", "least_change_taken_as_resolved": "7%"}, "dielectric constant κ": {"bar": "missed, with an error in a change of 37% (45% among films), against a bar of 15% and 90% for predicting no change", "least_change_taken_as_resolved": "57%"}, "mean bond length": {"bar": "missed, with an error in a change of 2.7% among films, against a bar of 2% and 22% for predicting no change", "least_change_taken_as_resolved": "4%"}, "mean coordination number": {"bar": "missed, with an error in a change of 13% (15% among films), against a bar of 10% and 69% for predicting no change", "least_change_taken_as_resolved": "17%"}}}, "density_g_per_cm3": {"mean": 5.327, "standard_error": 0.065, "cells": 6}, "youngs_modulus_gpa": {"mean": 83.906, "standard_error": 2.901, "cells": 6}, "refractive_index": {"mean": 2.054, "standard_error": 0.023, "cells": 4}, "static_dielectric_constant": {"mean": 12.405, "standard_error": 0.556, "cells": 4}, "mean_coordination": {"mean": 4.126, "standard_error": 0.033, "cells": 6}, "mean_bond_length_angstrom": {"mean": 1.957, "standard_error": 0.004, "cells": 6}, "formation_energy_ev_per_atom": {"mean": -1.643, "standard_error": 0.005, "cells": 6}, "reuss_lower_bound_on_youngs_modulus_gpa": 75.647, "neighbours": {"Ga": {"O": {"number": 4.15, "median_distance_angstrom": 1.865}}, "O": {"Ga": {"number": 0.788, "median_distance_angstrom": 1.865}, "Zn": {"number": 2.946, "median_distance_angstrom": 1.981}}, "Zn": {"O": {"number": 4.119, "median_distance_angstrom": 1.981}}}, "notes_on_the_results": {"remarks": ["HSE06's highest filled and lowest empty levels at Γ, which may be a defect's, lie 2.72, 2.36, 2.55, 2.52 eV apart in the cells. It puts the six levels on each side of the gap 1.28 eV further apart, on average, than r²SCAN does.", "No Tauc gap is given, since the fitted line ends below the cells' lowest transitions.", "The cells' own indices are 1.987, 2.093, 2.066, 2.069, and those cells' mean density is 5.334 g/cm³."]}, "run_times": ["r²SCAN response to a field in our DFT code, 4 runs (99 to 101 atoms): 25 to 32 s each on one H100."]}